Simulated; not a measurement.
{"formula": "Sc3Ni2Ga7", "space_group": "Cmmm", "property": "optical response and colour of a metal", "method": {"name": "r²SCAN", "program": "dft", "known_error": "In our tests on 21 metals, its reflectance near 633 nm missed the measured one by 4 percentage points in the median, but by 19 to 28 in copper, TiN and AuAl₂, and in an earlier test by 38 in VN."}, "notes": ["The spectrum is that of independent particles, without local fields or spin–orbit coupling. The free electrons' damping isn't calculated, but taken as 0.1 eV. The transitions between bands are smeared by 0.1 eV, and their lifetimes, which would smooth peaks and dips, are left out.", "A reflectance is a flat surface's at normal incidence, and the colour is that of its mirror reflection in daylight. They and ε are means over polarisations. The film is free-standing and has that mean ε, and the sunlight is AM1.5G. The sphere is far smaller than the wavelength, and a value for a range is a mean over photon energy.", "The lowest plasmon is taken as the first energy at which ε₁ rises through zero with an ε₂ under 2, or under 5 if that zero is sharp. The strongest peak of energy loss can lie far higher. Over 8 eV ε₁ often grazes zero, so the plasmon can be many eV wide, and another zero could have counted. Its energy hasn't been tested against measurement."], "structure": {"cell": {"a": 4.005, "b": 24.995, "c": 3.972}, "sites": [["Sc", "2a", 0, 0, 0], ["Sc", "4j", 0, 0.318, 0.5], ["Ni", "4i", 0, 0.1313, 0], ["Ga", "2c", 0.5, 0, 0.5], ["Ga", "4i", 0, 0.2226, 0], ["Ga", "4i", 0, 0.416, 0], ["Ga", "4j", 0, 0.0838, 0.5]], "relaxed_in": "r²SCAN", "starting_structure": "a calculated one from the Alexandria database"}, "values": {"unscreened_plasma_energy_of_free_electrons_eV": 4.26, "least_unscreened_plasma_energy_over_polarisations_eV": 2.81, "polarisation_of_plasmon_and_onset": "along c", "lowest_plasmon_eV": 14.51, "interband_onset_eV": null, "reflectance_percent": {"450 nm": 49, "550 nm": 51, "633 nm": 54, "650 nm": 55}, "permittivity_at_633_nm": {"ε1": -2.1, "ε2": 16}, "interband_ε2": {"0.5 eV": 46, "0.75 eV": 46, "1 eV": 33, "1.25 eV": 36, "1.5 eV": 29, "2 eV": 16, "3 eV": 15, "5 eV": 10}, "plasmonic_quality_−ε1/ε2_at_633_nm": 0.13, "colour_CIELAB": {"L*": 76, "a*": 2, "b*": 2, "C*": 3}, "sunlight_absorbed_by_an_opaque_piece_percent": 41, "daylight_through_a_10_nm_film_percent": 27, "width_of_hyperbolic_range_eV": 0.0, "absorption_of_a_small_sphere_in_water_um2_per_um3": {"400 to 700 nm": 16, "700 to 1350 nm": 5.0}, "mean_interband_ε2_from_800_to_2500_nm": 37}, "ground_state": {"method": "r²SCAN", "program": "dft", "energy_above_hull_meV_per_atom": 52, "magnetic_order": "none"}, "notes_on_the_results": {"notes": ["The free electrons' plasma energy is 4.26 eV (4.8 along a, 2.8 along b and 4.9 along c). The plasmon is given for light polarised along c, where the crystal conducts best. That polarisation's ε₁ first rises through zero at 1.16 eV, but with an ε₂ of 24 that is too damped to count as a plasmon. The lowest zero that is sharp, or has little loss, is the plasmon at 14.51 eV.", "For light polarised along c, the ε₂ of the transitions between bands is already over 1 at 0.3 eV, the lowest energy that is looked at, so no onset is given. A clear window, in which it stays under 1 just above the plasmon, is looked for only where the plasmon lies under 5 eV.", "At 633 nm, by axis, ε is −1.6 + 18i along a, −6.6 + 16i along b and 1.8 + 15i along c. Depending on the polarisation, it reflects 54% along a, 60% along b and 47% along c, a contrast of 13 points.", "The absorption of a small sphere of it in water has no strong, clear peak between 0.5 and 5 eV, but rises to 53 μm² per μm³ by 5 eV. The sphere's plasmon needs ε₁ near −3.5 and a small ε₂.", "From 0.33 eV to 1.60 eV, ε₁ is negative for one polarisation and positive for another, and that is the widest of several such stretches. But to count as hyperbolic it has to be larger in size than ε₂ in both, and no such range is 0.05 eV wide. Within that stretch it comes nearest at 0.59 eV, where ε is −44 + 47i along a, 31 + 66i along b and −41 + 44i along c.", "The remaining notes are on the crystal's structure and ground state.", "The crystal's relaxation began in space group P2/m with 12 atoms in the primitive cell, and ended within 0.03 Å of the higher symmetry of space group Cmmm."]}, "run_times": {"this_property": ["r²SCAN single point with independent-particle optics (12 atoms, 324 k-points, 169 bands, k·p interpolation between the k-points): 53 s on 16 vCPUs (Intel Xeon)."]}}